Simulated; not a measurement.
{"formula": "BaRuO3", "space_group": "R-3m", "property": "refractive index and optical absorption", "method": {"name": "r²SCAN by independent particles, moved to HSE06's gap, without excitons, local fields, phonons or spin–orbit coupling", "program": "dft", "known_error": "We have no test on magnets, and in our tests on 54 other crystals with direct gaps over 1.2 eV, it missed the refractive index measured below the gap by 3% on average."}, "notes": ["The onsets share the error of HSE06's gap. In our one test on a magnet of a 4d or 5d metal HSE06's gap was about 2 eV wider than the measured one, and in 44 magnetic insulators of 3d metals it missed by 0.7 eV on average.", "Coordinates of k are in the reciprocal axes of the conventional cell.", "The remaining notes are on the crystal's structure and ground state.", "A real form can lie above another if it is made at high pressure or temperature. DFT can also misrank two forms, as r²SCAN puts rutile above anatase, and hcp Co above bcc.", "r²SCAN can choose the wrong magnetic order, or give one to a crystal that really has none."], "caution": "Some of these results are doubtful; see the notes after them.", "structure": {"cell": {"a": 5.755, "c": 21.702}, "sites": [["Ba", "3a", 0, 0, 0], ["Ba", "6c", 0, 0, 0.2191], ["Ru", "3b", 0, 0, 0.5], ["Ru", "6c", 0, 0, 0.3837], ["O", "9e", 0.5, 0, 0], ["O", "18h", 0.1554, 0.8446, 0.5598]], "relaxed_in": "r²SCAN", "starting_structure": "a calculated one from the Materials Project"}, "values": {"refractive_index_at_long_wavelengths": 3.22, "electronic_permittivity": 10.4, "refractive_index_at_589_nm": 2.63, "refractive_index_at_589_nm_by_polarisation": {"across c": 2.08, "along c": 3.7}, "birefringence_at_long_wavelengths": 1.42, "birefringence_at_589_nm": 1.624, "abbe_number": null, "onset_of_direct_absorption_at_1_per_μm_eV": 1.54, "onset_above_band_gap_eV": 0.13, "onset_of_direct_absorption_at_10_per_μm_eV": 1.54, "direct_absorption_at_589_nm_per_μm": 32, "efficiency_of_an_ideal_solar_cell_0.5_μm_thick_by_direct_absorption_percent": 28.2}, "ground_state": {"method": "r²SCAN", "program": "dft", "energy_above_hull_meV_per_atom": 6, "magnetic_order": "antiferromagnetic"}, "notes_on_the_results": {"notes": ["Every transition is moved up by 1.08 eV, which makes the least direct gap 1.54 eV, as in HSE06. The band gap in HSE06 is 1.41 eV, and without phonons nothing is absorbed between the two.", "The transition across r²SCAN's least direct gap, at the zone-boundary point k = (0.5, 0, 0.5), is weak: its Kane energy 2|p|²/m is 0.07 eV, as a mean over polarisations (0.00 across c and 0.20 along c). No transition at that point up to 3.0 eV higher has a mean Kane energy of 1 eV. But absorption is strong just above that gap, so the transition across the least direct gap doesn't describe the edge.", "Up to 9 eV, the mean ε₂, smoothed, has peaks of 20 at 1.7 eV, 3.5 at 4.4 eV, 6.1 at 5.8 eV and 8.3 at 7.7 eV.", "Light of 589 nm lies above the direct gap, so the index there is the real part of a complex one, which we haven't tested and which can change fast with the wavelength. The mean index doesn't rise from 656 nm to 486, where it is 2.72 and 2.36, so it has no Abbe number.", "Sunlight (AM1.5G) offers 32.5 mA/cm² above the band gap of 1.41 eV, of which a film 500 nm thick on a mirror, with no reflection at its front, absorbs 27.7. With only the radiative loss of a perfect absorber with that gap, a film's efficiency would be 28.2%. That is as uncertain as the absorption near the edge.", "The shift exceeds the gap that it corrects, so the strength of the absorption near the edge is uncertain. Where that absorption is strong, the index is uncertain too, even at long wavelengths. In a magnet one shift for all transitions is crude, and those within an ion's own shell, which colour many such crystals, are missing.", "HSE06 can hold up moments and open a false gap in a compound of a 4d or 5d metal that is really a metal, as many ruthenates and molybdates are.", "The remaining notes are on the crystal's structure and ground state.", "The crystal lies 6 meV per atom above another structure of this formula, one from the Materials Project in space group P6_3/mmc.", "Without a U, the gap in r²SCAN of a compound with moments on an open d shell can be several times too narrow.", "The ground state leaves out spin–orbit coupling, which is strong on Ru, and can change or remove the moments, and with them the order and any gap."]}, "run_times": {"this_property": ["HSE06 single point with band energies (15 atoms, 49 k-points, bands at 2 k-points, spin-polarised): 4.8 min on 16 vCPUs (Intel Xeon).", "r²SCAN single point with independent-particle optics, 2 runs (15 atoms, 196 k-points, spin-polarised): 90 s (1 k-point for the optics, 48 empty bands) and 26 min (75 empty bands) on 4 vCPUs.", "Together these used 3.1 vCPU-hours."]}}